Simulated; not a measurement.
{"formula": "Sr2RhAu", "space_group": "Amm2", "property": "electric field gradients and quadrupole couplings", "method": {"name": "r²SCAN", "program": "dft", "known_error": "These runs use's own PAW data, which differ from the ground state's."}, "notes": ["The gradients are for atoms at rest. Vzz is the tensor's principal value of largest size. A coupling is the size of eQVzz/h, for the isotope's tabulated quadrupole moment Q (Stone, IAEA, INDC(NDS)-0833, 2021). A site's number counts its element's sites in the structure's order.", "Spin–orbit coupling is left out, which can move the gradients at and beside Au. In our tests it moved some heavy elements' by next to nothing, and Bi's in Bi₂Se₃ by over half."], "caution": "Some of these results are doubtful; see the notes after them.", "structure": {"cell": {"a": 4.499, "b": 4.349, "c": 11.25}, "sites": [["Sr", "2a", 0, 0, 0], ["Sr", "2b", 0.5, 0, 0.2822], ["Rh", "2a", 0, 0, 0.708], ["Au", "2b", 0.5, 0, 0.5741]], "relaxed_in": "r²SCAN", "starting_structure": "a calculated one from the Alexandria database"}, "values": {"sites": {"Sr1": {"Vzz_1e21_V_per_m2": 3.26, "asymmetry": 0.56, "isotope": "87Sr", "quadrupole_coupling_size_MHz": 24.1, "highest_NQR_line_MHz": 3.91}, "Sr2": {"Vzz_1e21_V_per_m2": -2.39, "asymmetry": 0.13, "isotope": "87Sr", "quadrupole_coupling_size_MHz": 17.6, "highest_NQR_line_MHz": 2.93}, "Rh": {"Vzz_1e21_V_per_m2": 2.79, "asymmetry": 0.1}, "Au": {"Vzz_1e21_V_per_m2": 25.5, "asymmetry": 0.78, "Vzz_axis": "along b", "isotope": "197Au", "quadrupole_coupling_size_MHz": 337, "highest_NQR_line_MHz": 185}}}, "ground_state": {"method": "r²SCAN", "program": "dft", "energy_above_hull_meV_per_atom": 45, "magnetic_order": "none"}, "notes_on_the_results": {"notes": ["By Löwdin's projections in the DFT code, Au's d orbitals hold 9.67 electrons, and dxy + dx²−y² − (dxz + dyz)/2 − dz² is −0.02, with z along the axis of Vzz. These counts move charge from anions to cations, so they compare only between sites with like neighbours, and to about 0.03 electron. A positive imbalance makes Vzz more positive, but uneven p orbitals, which aren't counted, often outweigh it.", "The gradient at Au is less sure than the known error says. Those of linear gold(I) were 11 to 38% too small, and those of square-planar gold(III) up to 1.9 mm/s off, most of all where the measured one is near zero.", "At Sr1, Sr2 and Rh, a coarser mesh of k-points may change the gradient by up to a quarter, or by 0.04 × 10²¹ V/m² where it is small."]}, "run_times": {"this_property": ["r²SCAN single point with electric field gradients (4 atoms, 9,600 k-points): 1.9 min on 4 vCPUs (Intel Xeon).", "r²SCAN single point with electric field gradients on a coarser k-mesh as a check (4 atoms, 3,600 k-points): 2.2 min on 4 vCPUs (Intel Xeon).", "r²SCAN single point (4 atoms, 1,944 k-points): 78 s on 4 vCPUs (Intel Xeon).", "Together these used 22 vCPU-minutes."]}}